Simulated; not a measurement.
{"formula": "V6FeCo", "space_group": "I4/mmm", "property": "orbital make-up of the electronic states", "method": {"name": "r²SCAN, with Löwdin's projections of the states", "program": "our DFT code", "known_error": "In our tests on 61 crystals, our DFT code and VASP agreed within 0.05 eV on a centre and 1 point on a share nine times in ten, but another choice of orbitals often changes a share by 10 to 60% of itself, and typically moves a centre by 0.1 eV, or by 0.3 for an early metal's d and 0.7 for a metal's p."}, "notes": ["Our DFT code projects the states on free atoms' orbitals, made orthogonal by Löwdin's method, and our own script averages over energy, so counts and shares are approximate.", "A shell's centre is the mean energy of the middle 80% of its filled states, over all its element's atoms, and its marks are the means around their 10% and 90% points. Its count includes its share of the bonds, so a formally empty shell has one too.", "Energies are from the Fermi level, and states are counted down to −12 eV, or −17 for V 3d. A shell may have gaps between its marks, so its centre is a mean and needn't be a level. Weight in a distant band can pull a mark far out, and the centre too.", "Densities of states are of both spins, and are converged to about 5%, except beside narrow peaks and in dips. Those at the Fermi level are averaged over about 0.1 eV, so beside a steep edge they take in its tail.", "The rest of the states lies in shells that aren't named, such as most elements' outer s, or in no orbital, as between the atoms. Most metals' empty p shells aren't projected on, so their neighbours' counts and shares take in part of that weight.", "The remaining notes are on the crystal's structure and ground state.", "r²SCAN puts the magnetic metals Cr, Fe and Co too low in energy beside many of their compounds, so one that has been made can seem unstable, most of all where that element is among its competing phases.", "r²SCAN can give a metal moments that are too large, or that the real one lacks, and can choose the wrong order."], "caution": "The crystal's structure or ground state is in some doubt; see the notes after the results.", "values": {"filled_shells": {"V 3d": {"electrons_per_atom": 4.0, "centre_eV": -1.78, "lower_mark_eV": -3.6, "upper_mark_eV": -0.5}, "Fe 3d": {"electrons_per_atom": 6.8, "centre_eV": -2.53, "lower_mark_eV": -4.0, "upper_mark_eV": -1.0}, "Co 3d": {"electrons_per_atom": 7.7, "centre_eV": -2.89, "lower_mark_eV": -4.2, "upper_mark_eV": -1.3}}, "states_at_the_fermi_level_per_eV_per_atom": 0.61, "mean_states_per_eV_per_atom_in_ranges_from_the_fermi_level": {"−1.5 to 0 eV": 1.27, "−0.3 to 0 eV": 0.67, "0 to 0.3 eV": 0.81, "0 to 1.5 eV": 1.11}, "shares_at_the_fermi_level_percent": {"V 3d": 72, "Fe 3d": 8, "Co 3d": 6, "the rest": 14}, "states_at_the_fermi_level_per_eV_per_atom_of_its_element": {"V 3d": 0.59, "Fe 3d": 0.38, "Co 3d": 0.3}}, "structure": {"cell": {"a": 4.154, "c": 11.68}, "sites": [["V", "4e", 0, 0, 0.249], ["V", "8g", 0, 0.5, 0.1236], ["Fe", "2a", 0, 0, 0], ["Co", "2b", 0, 0, 0.5]], "relaxed_in": "r²SCAN", "starting_structure": "a calculated one from the Alexandria database"}, "ground_state": {"method": "r²SCAN", "program": "our DFT code", "energy_above_hull_meV_per_atom": 33, "magnetic_order": "antiferromagnetic", "kind_of_order_is_decided_in_this_method": false}, "notes_on_the_results": {"notes": ["Within 1.5 eV of the Fermi level the density of states, per eV and atom and averaged over about 0.1 eV, is highest (1.70) at −0.85 eV. It stays above half of that from −2.12 to −0.43 eV, which reaches beyond those 1.5 eV. Within 1.5 eV of the Fermi level it is lowest (0.61) at the Fermi level.", "The remaining notes are on the crystal's structure and ground state.", "Another structure of this formula, one built by analogy with a form of V₆FeNi, in space group Pm-3, lies 29 meV per atom below the crystal.", "The magnetic order is undecided, since the lowest states are too close to rank with confidence."]}, "run_times": {"this_property": ["Our DFT code, r²SCAN single point with density of states (16 atoms, 243 k-points, 1,536-point k-mesh for the density of states, spin-polarised): 55 s on 16 vCPUs (Intel Xeon)."]}}